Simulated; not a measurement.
{"formula": "K4CrS4", "space_group": "P4_2/nmc", "property": "magnetic ground state among collinear orders", "method": {"name": "r²SCAN+rVV10", "program": "dft", "known_error": "On insulators without a U in our tests, it told rightly whether a magnet has a net moment or is an antiferromagnet in 124 of 135, missed measured ordered moments by 0.4 μB on average, and gave an order to 9 of 22 that really have none. Its competing phases and elements may have used any of our builds. Put on one zero, their energies agreed within 0.13 meV per atom in nine of ten, but about one magnetic run in fifty ended in another state."}, "notes": ["The moments are spins alone, and a site's is that within a sphere whose radius is about 0.4 of its atom's shortest bond.", "Without a U, the gap in r²SCAN+rVV10 of a compound with moments on an open d shell can be several times too narrow."], "caution": "Some of these results are doubtful; see the notes after them.", "values": {"magnetic_order": "ferromagnetic", "kind_of_order_is_decided_in_this_method": true, "net_moment_μB_per_formula_unit": 2.0, "magnetisation_T": 0.092, "site_moments_μB": {"Cr": 1.82}, "list_of_orders": [{"order": "parallel spins", "energy_meV_per_magnetic_atom": 0}, {"order": "spins opposed in none of the Cr–Cr pairs at 6.70 Å and half at 7.01 Å", "energy_meV_per_magnetic_atom": 0.7}, {"order": "spins opposed in all of the Cr–Cr pairs at 6.70 Å and half at 7.01 Å", "energy_meV_per_magnetic_atom": 0.9}, {"order": "spins opposed in none of the Cr–Cr pairs at 6.70 Å and all at 7.01 Å", "energy_meV_per_magnetic_atom": 1.7}]}, "structure": {"origin_choice": 2, "cell": {"a": 8.717, "c": 6.697}, "sites": [["K", "8g", 0.25, 0.0269, 0.5985], ["Cr", "2a", 0.75, 0.25, 0.75], ["S", "8g", 0.25, 0.5411, 0.0676]], "relaxed_in": "r²SCAN+rVV10", "starting_structure": "a calculated one from the Alexandria database"}, "ground_state": {"method": "r²SCAN+rVV10", "program": "dft", "energy_above_hull_meV_per_atom": 0}, "notes_on_the_results": {"notes": ["By their coarse meshes of k-points, the list's energies can be several meV off.", "This is the lowest state found from five collinear starts. The list's distances and energies, per Cr, are from rougher runs with fewer k-points, on the structure relaxed from parallel spins. With the full k-points, and relaxed only where that promised a gain, the best other state lies 0.7 meV per Cr higher. The list leaves out the state without moments, which lies at +1347."]}}